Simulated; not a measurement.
{"formula": "YNi12B6", "space_group": "R-3m", "property": "electron–phonon coupling and superconductivity", "method": {"name": "Harmonic phonons and their coupling to the electrons by linear response in r²SCAN, without spin–orbit coupling, and then the isotropic Eliashberg equations, with an assumed μ* of 0.13, the conventional value (arXiv:cond-mat/9604124), which we take at the phonons' root mean square energy", "program": "dft", "known_error": "In our tests on 39 superconductors it gave 0.3 to 5.5 times the measured transition temperature, and typically 1.3 times, on 20 its λ was typically 1.5 times the value inferred from experiment, and a few metals that hardly superconduct, or don't, got transitions of up to 12 K."}, "notes": ["The mesh of phonons stands for a supercell 12 Å wide. The electrons' smearing of 0.4 eV, with which the phonons were calculated, can hide a weak charge-density wave. For the sums over the Fermi surface, the phonons and their coupling were interpolated onto a much denser mesh.", "A transition temperature of zero means that none was found down to 0.1 K."], "values": {"electron_phonon_coupling_lambda": 0.26, "lambda_by_the_element_that_moves": {"Y": 0.02, "Ni": 0.19, "B": 0.05}, "three_lowest_branches_share_of_lambda_percent": 9, "most_strongly_coupled_share_of_the_zone_that_gives_half_of_lambda_percent": 48, "superconducting_temperature_K": 0.0, "superconducting_temperature_at_other_mu_star_K": {"0.10": 0, "0.16": 0}, "superconducting_temperature_anisotropic_K": 0.0, "sommerfeld_coefficient_with_phonon_enhancement_mJ_per_K2_per_mol_of_formula_units": 26, "states_of_both_spins_at_fermi_level_per_eV_per_atom": 0.45, "plasma_energy_eV": 3.3, "root_mean_square_fermi_speed_1e6_m_per_s": 0.3, "coupling_weighted_logarithmic_mean_phonon_energy_meV": 26, "coupling_weighted_root_mean_square_phonon_energy_meV": 35, "lambda_times_mean_square_phonon_energy_meV2": 320, "phonon_energy_below_which_half_of_lambda_lies_meV": 25, "highest_phonon_energy_meV": 80}, "structure": {"cell": {"a": 9.417, "c": 7.316}, "sites": [["Y", "3a", 0, 0, 0], ["Ni", "18g", 0.3695, 0, 0.5], ["Ni", "18h", 0.0889, 0.9111, 0.365], ["B", "18h", 0.1451, 0.8549, 0.6199]], "relaxed_in": "r²SCAN", "starting_structure": "a calculated one from the Materials Project"}, "ground_state": {"method": "r²SCAN", "program": "dft", "energy_above_hull_meV_per_atom": 0, "magnetic_order": "none"}, "notes_on_the_results": {"notes": ["With an eighth of the points on the mesh for the Fermi surface, λ comes out within 1%. The full mesh's density of states is within 3% of the converged one. The phonons' own mesh wasn't refined."]}, "run_times": {"this_property": ["r²SCAN single point (19 atoms, 4×4×4 k-mesh): 18 s on 4 vCPUs (Intel Xeon).", "r²SCAN single point (19 atoms, 540 k-points): 16 s on 16 vCPUs (Intel Xeon).", "r²SCAN relaxation (19 atoms, 208 k-points, 3 steps): 15 s on 16 vCPUs (Intel Xeon).", "r²SCAN DFPT electron–phonon coupling with its ground state, Boltzmann resistivity and Eliashberg equations (19 atoms, 6×6×6 k-mesh, 2×2×2 q-mesh, 14×14×14 fine k- and q-mesh): 56 min on 60 vCPUs (Intel Xeon).", "Together these used 56 vCPU-hours."]}}